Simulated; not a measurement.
{"formula": "YNiAl", "space_group": "P-62m", "property": "relaxed structure and ground state", "method": {"name": "rev-vdW-DF2", "program": "VASP 6.6.1", "in_general": "The crystal is relaxed with density functional theory in VASP, a plane-wave PAW code, using rev-vdW-DF2, a nonlocal van der Waals functional, with spin. DFT starts from a learned potential's guess (PET-MAD or PET-OMat) where that lies near the starting structure, and from the starting structure too where the guess goes far. A few collinear magnetic orders are tried wherever a moment survives, and the relaxation keeps the starting symmetry unless such an order lowers it. All this is at 0 K, for perfectly ordered crystals, without zero-point energy, spin–orbit coupling or a Hubbard U. VASP gives the energies, forces and stresses, and our own optimiser moves the atoms and the cell, with the stress corrected for the finite cutoff."}, "values": {"volume_Å3_per_atom": 17.97, "density_g_per_cm3": 5.38, "formation_energy_eV_per_atom": -0.641, "band_gap_eV": 0.0, "magnetic_order": "none"}, "structure": {"cell": {"a": 6.923, "c": 3.897}, "sites": [["Y", "3f", 0.4153, 0, 0], ["Ni", "1a", 0, 0, 0], ["Ni", "2d", "1/3", "2/3", 0.5], ["Al", "3g", 0.7645, 0, 0.5]], "relaxed_in": "rev-vdW-DF2", "starting_structure": "a calculated one from the Materials Project", "before_relaxation": {"space_group": "P-62m", "cell": {"a": 6.938, "c": 3.888}, "sites": [["Y", "3f", 0.417, 0, 0], ["Ni", "1a", 0, 0, 0], ["Ni", "2d", "1/3", "2/3", 0.5], ["Al", "3g", 0.7675, 0, 0.5]]}}, "notes_on_the_results": {"notes": ["Relaxed YNiAl: space group P-62m, 9 atoms in the primitive cell, 17.97 Å³ per atom, 5.38 g/cm³", "Neighbours: Y has 5 Ni (4 at 2.85 and 1 at 2.88 Å), 6 Al (2 at 3.10 and 4 at 3.17 Å) and 4 Y at 3.61 Å. Ni1 has 6 Al at 2.54 Å and 3 Y at 2.88 Å. Ni2 has 3 Al at 2.71 Å and 6 Y at 2.85 Å. Al has 4 Ni (2 at 2.54 and 2 at 2.71 Å), 2 Al at 2.82 Å and 6 Y (2 at 3.10 and 4 at 3.17 Å). The shortest Ni–Ni distance is 3.90 Å.", "Formation energy: −0.641 eV per atom, from hcp Y (space group P6_3/mmc), ferromagnetic fcc Ni (space group Fm-3m) and fcc Al (space group Fm-3m).", "Magnetism: no moments. No lower state came from starting with parallel or opposed spins.", "Band gap (rev-vdW-DF2): none, so it is a metal. The density of states at the Fermi level, averaged over about 0.1 eV, is 0.84 per eV per atom."]}, "run_times": {"this_calculation": ["VASP, rev-vdW-DF2 single point, 14 runs (9 atoms): from 45 s (200 k-points, light settings) to 4.5 min (200 k-points, spin-polarised, light settings) on 16 vCPUs, summing to 28 min.", "VASP, rev-vdW-DF2 single point, 4 runs (18 atoms, spin-polarised, light settings): from 6.7 min to 8.5 min (both of those: 100 k-points) on 32 vCPUs, summing to 31 min.", "The learned potential PET-OMat, finite-difference Hessian to precondition DFT's relaxation, 2 runs (9 atoms): 11 to 12 s each on 4 vCPUs (AMD EPYC).", "VASP, rev-vdW-DF2 relaxation, 2 runs (9 atoms): 9.9 min (360 k-points, 6 steps) and 11 min (200 k-points, 17 steps) on 16 vCPUs (AMD EPYC).", "VASP, rev-vdW-DF2 single point with band energies (9 atoms, 360 k-points, bands at 88 k-points): 3.0 min on 16 vCPUs (AMD EPYC).", "Together these used 30 vCPU-hours."]}}